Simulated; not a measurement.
{"formula": "In7S10", "space_group": "R32", "property": "refractive index and optical absorption", "method": {"name": "r²SCAN+rVV10 by independent particles, moved to HSE06's gap, without excitons, local fields, phonons or spin–orbit coupling", "program": "dft", "known_error": "In our tests on 54 crystals with direct gaps over 1.2 eV, it missed the refractive index measured below the gap by 3% on average, while Abbe numbers were about a quarter too high, and absorption near the edge was often only half the measured."}, "notes": ["The onsets share the error of HSE06's gap. In our tests on 150 semiconductors to which it gave 1 to 4 eV, HSE06 missed the measured gap by 0.3 eV on average, and was up to about 1 eV too narrow in ionic ones.", "The remaining notes are on the crystal's structure and ground state.", "The gap in r²SCAN+rVV10 is typically 20 to 30% too narrow, by our tests."], "values": {"refractive_index_at_long_wavelengths": 2.35, "electronic_permittivity": 5.54, "refractive_index_at_589_nm": 2.49, "refractive_index_at_589_nm_by_polarisation": {"across c": 2.48, "along c": 2.52}, "birefringence_at_long_wavelengths": 0.024, "birefringence_at_589_nm": 0.036, "abbe_number": null, "onset_of_direct_absorption_at_1_per_μm_eV": 2.85, "onset_above_band_gap_eV": 0.19, "onset_of_direct_absorption_at_10_per_μm_eV": 3.59, "direct_absorption_at_589_nm_per_μm": 0, "efficiency_of_an_ideal_solar_cell_0.5_μm_thick_by_direct_absorption_percent": 6.4}, "structure": {"cell": {"a": 13.329, "c": 17.435}, "sites": [["In", "6c", 0, 0, 0.0782], ["In", "18f", -0.0034, 0.5718, 0.7475], ["In", "18f", 0.0937, 0.8954, 0.27], ["S", "6c", 0, 0, 0.3274], ["S", "9d", 0.3963, 0, 0], ["S", "9e", 0.8336, 0, 0.5], ["S", "18f", 0.0342, 0.5759, 0.3948], ["S", "18f", 0.0482, 0.1934, 0.1324]], "relaxed_in": "r²SCAN+rVV10", "starting_structure": "a guess, made by putting other elements into another crystal's structure, and relaxing or resizing it with learned potentials"}, "ground_state": {"method": "r²SCAN+rVV10", "program": "dft", "energy_above_hull_meV_per_atom": 64, "magnetic_order": "none"}, "notes_on_the_results": {"notes": ["Every transition is moved up by 0.63 eV, which makes the least direct gap 2.72 eV, as in HSE06. The band gap in HSE06 is 2.65 eV, and without phonons nothing is absorbed between the two.", "The transition across r²SCAN+rVV10's least direct gap, at Γ, is weak: its Kane energy 2|p|²/m is 0.77 eV, as a mean over polarisations (0.00 across c and 2.3 along c). The first transition at that point whose mean Kane energy is 1 eV or more lies 0.13 eV higher.", "Some polarisation reaches 1 per μm at 2.75 eV, and at 2.87 eV all of them do, a spread of 0.12 eV. By axis, it is first reached at 2.87 eV across c and 2.75 eV along c.", "Up to 10 eV, the mean ε₂, smoothed, has a peak of 8.4 at 5.5 eV.", "The mean index rises by 0.1318 from 656 to 486 nm, for an Abbe number of 11.3, which doesn't count, since the crystal absorbs at or near those wavelengths.", "Sunlight (AM1.5G) offers 4.5 mA/cm² above the band gap of 2.65 eV, of which a film 500 nm thick on a mirror, with no reflection at its front, absorbs 3.0 by direct transitions. With only the radiative loss of a perfect absorber with that gap, a film's efficiency would be 6.4%."]}, "run_times": {"this_property": ["HSE06 single point with band energies (34 atoms, 3×3×3 k-mesh, bands at 3 k-points): 1.8 min on 32 vCPUs (AMD EPYC).", "r²SCAN+rVV10 single point with independent-particle optics, 2 runs (34 atoms, 3×3×3 k-mesh): 49 s (1 k-point for the optics, 60 empty bands) and 11 min (160 empty bands) on 16 vCPUs (AMD EPYC).", "Together these used 4.0 vCPU-hours."]}}